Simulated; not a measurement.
{"kind": "a ferroelectric domain wall's energy and its barrier to moving", "material": "CuBr", "phase": "wurtzite (P6₃mc), whose non-polar parent has flat hexagonal layers. That phase is assumed, and needn't be the stable one, nor switch in practice", "condition": "a bulk crystal strained across its polar axis, by +3% in both directions, with c relaxed, as in a film", "wall": "180° wall on (11-20), the armchair inversion boundary", "method": "Plane-wave PAW DFT at 0 K, with no applied field and no zero-point energy, in our DFT code, whose builds are named with the runs below. The main method is r²SCAN+rVV10, on whose forces the structures were relaxed. The periodic cell has 60 sites and two walls, and is 31 Å long. Its first two vectors are the single domain's, and its third was free, under that domain's own stress, so that the energies are enthalpies. The two domains were joined at a plane and relaxed, from 3 starts. The learned potential PET-MAD then relaxed 15 shaken or shifted copies of one wall, and DFT tried 1 of the other forms that it found. The step is a climbing elastic band of 9 images, on which one wall moves by 2.03 Å to its next like place, everywhere at once. PET-MAD relaxed 4 starting paths, and DFT 1 of them, with steps that the potential proposed. All that was done again in r²SCAN and PBEsol, each from its own relaxed crystal. The values in LDA and HSE06 are single points on the main method's structures, stretched to each one's own lattice, which tend to agree better than separate relaxations would. Our DFT code's energies are on a 3×3×1 k-mesh through Γ, where the relaxations had it shifted, at a cutoff of 450 eV (360 in HSE06). Its search for lower electronic states was on for each of those points, which were closed shells, without spin. A real wall moves far more easily, by small nuclei and with the help of heat.", "numerical_checks": "In a few early wurtzites and PbTiO₃, VASP's wall energies and barriers on the same structures lay within 3% of these. In 19 walls a search three times as wide changed no energy by over 0.1%, and lowered no barrier by over 3.4 mJ/m² (7%). In short cells of 17 wurtzites and PbTiO₃ the RPA's wall energies lay 3 to 14% over r²SCAN's, and its barriers within 9%. In AgI, CuI and CuBr its energies were 25 to 290% higher, and its barriers up to 41%. In nine fluorites its energies lay within 3%, but for the Pbca wall's, which were about 10 mJ/m² (35 to 71%) lower, and its barriers were up to 54% higher. In longer cells GaN's values moved by under 1%, and the energy and barrier of PbTiO₃'s 90° wall by 1.5 and 11%.", "series": ["The 180° wall on (11-20), the armchair inversion boundary, in bulk CuBr that is strained across its polar axis, changing the biaxial strain"], "lab_check": "No measured barrier or binding energy was found, nor any directly measured wall energy, so those are unchecked. The main method met five of six marks on walls' structure and gap, which were set beforehand. At GaN's (10-10) wall one domain's Ga layers lie 7.5 pm along c from the other's N layers, against a measured 8 ± 1 (7% less), and the wall expands by 4.7 pm, against 0 ± 4, which is the miss (1.7% of the planes' spacing; Labat et al., doi:10.1021/acsnano.5b03857). That plane is lower than (11-20), as is seen. The gap there is unchanged within 0.4%, where luminescence suggests a fall of 0.55% (arXiv:1607.04036). That met its mark only barely, so small changes of a gap shouldn't be trusted. In GaN with 31% Sc, the steps between facing columns are 2% larger for the metals, and 15% smaller for N, than those imaged in a film that its authors modelled at that share (arXiv:2312.08645).", "wall_energy_mJ_per_m2": {"r²SCAN+rVV10": 17.4, "r²SCAN": 20.7, "PBEsol": 15.0, "LDA": 25.0, "HSE06": 73.4}, "barrier_to_one_step_mJ_per_m2": {"r²SCAN+rVV10": 46.2, "r²SCAN": 42.3, "PBEsol": 52.1, "LDA": 63.2, "HSE06": 23.0}, "agreement": "The methods agree on the sign of the wall's energy, and span 80% of the largest value. The methods agree on the sign of the barrier, and span 64% of the largest value.", "frame": "The wall lies in the xy plane, with the domain A above it and B below, and a step moves it upwards, so that B grows. From the non-polar parent, A's cations are shifted against its anions towards +x, and B's towards −x, and at a 90° wall both towards +z as well. A row is a line of atoms along x.", "in_r²SCAN+rVV10": {"single_domain": {"lattice_Å": {"a": 4.07, "c": 6.362}, "tensile_stress_GPa": {"a": 2.1, "c": 0.0}, "change_of_polarisation_as_the_wall_passes_by_Berry_phases_µC_per_cm2": 53.6}, "expansion_across_the_wall_pm": -4, "offset_of_A's_cation_lattice_from_B's_along_x_and_y_pm": [168, 0], "rows_across_the_wall": {"columns": "element, height above the wall (Å), shift along x (Å) from the middle of its three anions in the basal plane and the two along c", "rows": ["Cu -7.1 -0.727", "Cu -7.1 -0.727", "Cu -5.1 -0.727", "Cu -5.1 -0.727", "Cu -3.1 -0.720", "Cu -3.1 -0.720", "Cu -1.0 -0.785", "Cu -1.0 -0.785", "Cu 1.0 0.785", "Cu 1.0 0.785", "Cu 3.1 0.719", "Cu 3.1 0.719", "Cu 5.1 0.727", "Cu 5.1 0.727", "Cu 7.1 0.726", "Cu 7.1 0.726"]}, "bonds_and_charges": {"about": "An ion's neighbours are the counter-ions within 1.27 times the mean of its three shortest bonds.", "in_a_domain": {"Cu": {"ions_by_number_of_neighbours": {"4": 2}, "shortest_mean_longest_bond_Å": [2.455, 2.458, 2.46], "least_and_most_Bader_charge": [0.53, 0.54]}, "Br": {"least_and_most_Bader_charge": [-0.53, -0.53]}}, "within_2.9_Å_of_the_wall": {"Cu": {"ions_by_number_of_neighbours": {"4": 4}, "shortest_mean_longest_bond_Å": [2.459, 2.478, 2.493], "least_and_most_Bader_charge": [0.52, 0.52]}, "Br": {"least_and_most_Bader_charge": [-0.52, -0.52]}}, "the_same_at_the_top_of_the_step": {"Cu": {"ions_by_number_of_neighbours": {"3": 1, "4": 5}, "shortest_mean_longest_bond_Å": [2.396, 2.46, 2.518], "least_and_most_Bader_charge": [0.51, 0.54]}, "Br": {"least_and_most_Bader_charge": [-0.55, -0.51]}}}, "step": {"wall's_area_in_the_cell_Å2": 44.8, "images'_energies_meV": [0, 28, 101, 130, 73, 6, 70, 130, 101, 26, 0], "share_of_the_step's_dipole_by_formal_charges": [0.0, 0.05, 0.16, 0.27, 0.42, 0.5, 0.57, 0.73, 0.84, 0.96, 1.0], "furthest_move": "Cu, by 1.67 Å", "order": "The cell's 2 moving rows go one after another.", "field_that_would_tilt_every_image_below_the_start_to_first_order_MV_per_cm": 20.0}}, "in_r²SCAN": {"lattice_Å": {"a": 4.102, "c": 6.404}, "tensile_stress_GPa": {"a": 2.1, "c": 0.0}, "change_of_polarisation_as_the_wall_passes_by_Berry_phases_µC_per_cm2": 52.9}, "in_PBEsol": {"lattice_Å": {"a": 4.054, "c": 6.316}, "tensile_stress_GPa": {"a": 2.3, "c": 0.0}, "change_of_polarisation_as_the_wall_passes_by_Berry_phases_µC_per_cm2": 54.2}, "band_edges": {"about": "On the k-mesh, with the potentials lined up in the middles of the domains.", "r²SCAN+rVV10": {"gap_of_a_single_domain_eV": 0.869, "gap_of_the_cell_with_walls_eV": 0.898, "shifts_of_its_valence_and_conduction_edges_eV": [-0.06, -0.03]}, "HSE06": {"gap_of_a_single_domain_eV": 2.169, "gap_of_the_cell_with_walls_eV": 2.172, "shifts_of_its_valence_and_conduction_edges_eV": [-0.06, -0.06]}}, "structure_in_r²SCAN+rVV10": {"about": "The atoms within 5.5 Å of the plane where the domains were joined, in Å.", "cell": [[6.362, 0.0, 0.0], [0.0, 7.049, 0.0], [0.002, 3.524, 30.44]], "atoms": ["Cu -0.950 2.227 -5.059", "Cu 2.231 4.588 -5.059", "Br -0.224 4.579 -5.071", "Br 2.957 2.236 -5.071", "Cu -0.945 5.774 -3.048", "Cu 2.236 1.041 -3.047", "Br -0.220 1.059 -3.022", "Br 2.961 5.756 -3.022", "Cu -0.970 2.148 -0.911", "Cu 2.210 4.667 -0.911", "Br -0.241 4.529 -1.042", "Br 2.940 2.286 -1.042", "Cu 0.744 5.674 0.911", "Cu 3.924 1.142 0.911", "Br 0.014 1.005 1.044", "Br 3.195 5.810 1.044", "Cu 0.717 2.249 3.051", "Cu 3.898 4.567 3.051", "Br -0.007 4.584 3.022", "Br 3.174 2.232 3.021", "Cu 0.724 5.753 5.056", "Cu 3.905 1.062 5.056", "Br -0.002 1.055 5.076", "Br 3.178 5.760 5.076"]}, "run_times": ["r²SCAN+rVV10 relaxation of the unit cell in our DFT code, with starts or steps proposed by the learned potential PET-MAD, and its Berry phases, 2 runs (4 atoms): 40 to 62 s each on 8 vCPUs (AMD EPYC, Intel Xeon).", "r²SCAN+rVV10 relaxations and elastic bands of a clean wall in our DFT code, with starts or steps proposed by the learned potential PET-MAD (60 atoms): 1,110 s on 16 vCPUs (Intel Xeon).", "r²SCAN+rVV10 single points in our DFT code, with a search for lower electronic states (60 atoms): 429 s on 16 vCPUs (Intel Xeon).", "LDA relaxation of the unit cell in our DFT code, with starts or steps proposed by the learned potential PET-MAD, and its Berry phases, 2 runs (4 atoms): 61 to 103 s each on 8 vCPUs (AMD EPYC, Intel Xeon).", "LDA single points in our DFT code, with a search for lower electronic states (60 atoms): 44 s on 16 vCPUs (Intel Xeon 6975P-C).", "HSE06 relaxation of the unit cell in our DFT code, with starts or steps proposed by the learned potential PET-MAD, 2 runs (4 atoms): 50 to 84 s each on 8 vCPUs (AMD EPYC, Intel Xeon).", "HSE06 single points in our DFT code, with a search for lower electronic states (60 atoms): 36 s on one H100.", "r²SCAN relaxation of the unit cell in our DFT code, with starts or steps proposed by the learned potential PET-MAD, and its Berry phases, 2 runs (4 atoms): 36 to 80 s each on 8 vCPUs (AMD EPYC, Intel Xeon).", "r²SCAN relaxations and elastic bands of a clean wall in our DFT code, with starts or steps proposed by the learned potential PET-MAD (60 atoms): 1,899 s on 16 vCPUs (Intel Xeon).", "r²SCAN single points in our DFT code, with a search for lower electronic states (60 atoms): 218 s on 16 vCPUs (Intel Xeon 6975P-C).", "PBEsol relaxation of the unit cell in our DFT code, with starts or steps proposed by the learned potential PET-MAD, and its Berry phases, 2 runs (4 atoms): 38 to 64 s each on 8 vCPUs (AMD EPYC, Intel Xeon).", "PBEsol relaxations and elastic bands of a clean wall in our DFT code, with starts or steps proposed by the learned potential PET-MAD (60 atoms): 1,986 s on 16 vCPUs (Intel Xeon).", "PBEsol single points in our DFT code, with a search for lower electronic states (60 atoms): 45 s on 16 vCPUs (AMD EPYC)."]}